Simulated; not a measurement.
{"title": "Hydrogen abstraction by a radical, on AlN(10-10), with one NH₂ on each top Al and one H on each top N: first AlMe₂(OiPr) monomer binds at N–H and loses Me as CH₄; and in this step the radical N takes a hydrogen from the grafted group's Me", "sort": "hydrogen abstraction by a radical", "process": "Steps of this sort occur in a plasma's half-cycle of atomic layer deposition. These molecules and this surface are one of many combinations that were calculated for comparison, and need not be a working process.", "equation": "N–AlMe(OiPr)* + N → N–Al(OiPr)(CH₂)* + NH", "notation": "A star marks what is bound to the surface. The atoms before a grafted atom count the surface's hydrogens that its ligands have taken, and it may be bonded to more. Me is methyl and OiPr is isopropoxo.", "surface": "AlN(10-10), with one NH₂ on each top Al and one H on each top N, carrying the product of N–H* + AlMe₂(OiPr) → N–AlMe(OiPr)* + CH₄. Its Al atom is bonded to one N and one NH₂ of the face's own", "molecules": ["AlMe₂(OiPr), isopropoxodimethylaluminium (DMAI)", "N, nitrogen atom"], "series": [{"series": "on AlN(10-10), with one NH₂ on each top Al and one H on each top N: first a precursor of Al binds at N–H and loses Me as CH₄; and in this step the radical N takes a hydrogen from the grafted group's Me", "what_changes": "the rest of the precursor", "here": "AlMe₂(OiPr) monomer"}, {"series": "on AlN(10-10), with one NH₂ on each top Al and one H on each top N: first AlMe₂(OiPr) monomer binds at N–H and loses Me as CH₄; and in this step the radical N takes a hydrogen from the grafted group's L", "what_changes": "which ligand L reacts", "here": "Me"}, {"series": "on AlN(10-10), with one NH₂ on each top Al and one H on each top N: first AlMe₂(OiPr) monomer binds at N–H and loses Me as CH₄; and in this step the radical R takes a hydrogen from the grafted group's Me", "what_changes": "the radical R", "here": "N"}], "method": {"slab": "The slab was cut from the bulk crystal, with 4 bilayers and the same ending on its back. That and the lowest 2 bilayers are held. The best arrangements from annealing with the learned potential PET-MAD-S were at most 0.01 eV lower in DFT. The cell has r²SCAN+rVV10's own lattice constants. For this record DFT relaxed all but the 72 held atoms of the slab's 159 (Al₄₉C₄H₄₅N₆₀O), in a periodic cell of 10.56 by 9.95 Å at 118° (0.93 nm²) that is 30 Å high. Any DFT that went into making the slab beforehand, as for its lattice constants, was done in our DFT code, another plane-wave PAW code.", "dft": "Plane-wave PAW DFT in VASP 6.6.1, with a cutoff of 500 eV, the Γ point alone, Gaussian smearing of 0.01 eV and a dipole correction. Each gas is one molecule in a box, at the same cutoff. The PAW datasets are VASP's Al, C_GW_new, H_GW, N_GW_new and O_GW_new, whose projectors are applied in real space on slabs. Structures were converged on r²SCAN+rVV10's own forces, to 0.03 eV/Å unless a doubt says otherwise, by our optimiser, in which a learned potential only chooses the next point. Each energy is then a single point from a fresh start, with its total moment held at a whole number. Where a closed shell on a slab had orbitals that polarise easily, or a narrow gap, a start with opposed moments was tried too, and a triplet if that won, if the gap was narrow or, in r²SCAN+rVV10, if one atom had filled and empty levels close together. A molecule with a small gap was tried at other total moments. Other methods began from r²SCAN+rVV10's moments, and on a slab kept an open shell's total. The lowest state is given, and that search can miss a lower one. The values in HSE06-D3(BJ), rev-vdW-DF2 and RPBE are such single points on r²SCAN+rVV10's structures, and not those methods' own minima or saddles. RPBE has no dispersion term, so can put a state that dispersion binds, as it does a large adsorbed molecule, far too high. Short launches in RPBE start each run, seed its spins, and print the charges of r²SCAN+rVV10's orbitals, which they then hold still. Their energies and forces, of which VASP can warn, aren't used.", "search": "The radical was set down by rule at the 2 most open sites, and the path was sought in DFT from there, with no wider search. Each saddle has a negative curvature in DFT, and was followed down on both sides. Another path, or another reaction altogether, may exist.", "zero_point_terms": "They are harmonic, from the vibrations of 6 atoms at and around the reacting bonds, with all the others held. Each is for r²SCAN+rVV10's own states, and needn't suit a method whose value is between others. DFT's are from central differences of 0.03 Å, which soften the turning of an X–H, so that a free H₂'s or HF's reads up to about 200i cm⁻¹. "}, "known_errors": ["This sort of step hasn't been checked against measurements. Where 17 of our saddles' energies from the gas were set against experiments, mostly for small molecules on silicon and metals, r²SCAN+rVV10 was off by 0.38 eV on average (70% of their mean size), and too low in 16. On the same structures the error was 0.30 eV (55%) in rev-vdW-DF2, 0.28 eV (51%) in RPBE. These checks, and any counts of repeated searches, are from calculations in our DFT code, another code. On our DFT code's structures for 81 cases, VASP's barriers and energies differed from that code's by a mean 0.016 eV in r²SCAN+rVV10 (1.4% of their mean size), by 0.009 eV or less in HSE06-D3(BJ) and RPBE (under 1%), and by 0.031 eV in rev-vdW-DF2 (3%). In the 38 quickest of 64 cases that were repeated whole, r²SCAN+rVV10's values differed by a median 0.013 eV (1%). But three of those searches ended with another path or site, and had values up to fourfold, or 1.5 eV, apart.", "In our DFT code, a finer k-mesh moved barriers and reaction energies by under 0.01 eV on average (under 1%), and by 0.17 eV at most.", "Energies are electronic ones, extrapolated to no smearing, with no zero-point, thermal or entropy terms and no spin–orbit coupling. They hold for this slab and coverage, and the slab's size wasn't varied for this case."], "reacting_bonds": {"site_and_mechanism": "from a CH₃ bonded to one Al", "bonds_to_form": ["N160–H148"], "bonds_to_break": ["C145–H148"]}, "outcome": "One saddle was found on the path. The path's largest rise is from the path's start to the products apart.", "values": [{"quantity": "barrier", "definition": "The energy of the saddle less that of the path's start.", "eV": {"r²SCAN+rVV10": 0.76, "HSE06-D3(BJ)": 0.8, "rev-vdW-DF2": 0.72, "RPBE": 0.62}, "agreement": "The slab's 3 methods with dispersion span 0.08 eV, or 11% of r²SCAN+rVV10's value.", "zero_point_term_to_add_eV": {"r²SCAN+rVV10": -0.17}}, {"quantity": "saddle's energy from the gas", "definition": "The energy of the saddle less that of the reactants apart. It's negative where the saddle lies below the gas's level.", "eV": {"r²SCAN+rVV10": 0.57, "HSE06-D3(BJ)": 0.67, "rev-vdW-DF2": 0.47, "RPBE": 0.66}, "agreement": "The slab's 3 methods with dispersion agree on the sign, and span 0.20 eV, or 35% of r²SCAN+rVV10's value. RPBE, without dispersion, has the same sign as r²SCAN+rVV10.", "zero_point_term_to_add_eV": {"r²SCAN+rVV10": -0.15}}, {"quantity": "reverse barrier", "definition": "The energy of the saddle less that of the path's end.", "eV": {"r²SCAN+rVV10": 0.1, "HSE06-D3(BJ)": 0.15, "rev-vdW-DF2": 0.01, "RPBE": 0.12}, "agreement": "The slab's 3 methods with dispersion span 0.14 eV.", "zero_point_term_to_add_eV": {"r²SCAN+rVV10": -0.07}}, {"quantity": "largest rise", "definition": "Each method's own largest rise from one state to a later one, between the reactants and the products, among the states that it calculated. In r²SCAN+rVV10 it's from the path's start to the products apart.", "eV": {"r²SCAN+rVV10": 0.87, "HSE06-D3(BJ)": 0.82, "rev-vdW-DF2": 0.92, "RPBE": 0.66}, "agreement": "The slab's 3 methods with dispersion span 0.10 eV, or 11% of r²SCAN+rVV10's value.", "zero_point_term_to_add_eV": {"r²SCAN+rVV10": -0.16}}, {"quantity": "adsorption energy", "definition": "The energy of the path's start less that of the reactants apart. It's negative where the gas binds, before it reacts. That state is only where the aimed path led, and no other place was searched.", "eV": {"r²SCAN+rVV10": -0.19, "HSE06-D3(BJ)": -0.12, "rev-vdW-DF2": -0.24, "RPBE": 0.04}, "agreement": "The slab's 3 methods with dispersion agree on the sign, and span 0.12 eV, or 63% of r²SCAN+rVV10's value. RPBE, without dispersion, has the opposite sign to r²SCAN+rVV10.", "zero_point_term_to_add_eV": {"r²SCAN+rVV10": 0.02}}, {"quantity": "reaction energy", "definition": "The energy of the products apart less that of the reactants apart. It's negative where the step releases energy. The surface after was relaxed from this path's end, and may not be in its lowest form.", "eV": {"r²SCAN+rVV10": 0.69, "HSE06-D3(BJ)": 0.69, "rev-vdW-DF2": 0.67, "RPBE": 0.51}, "agreement": "The slab's 3 methods with dispersion agree on the sign, and span 0.02 eV, or 3% of r²SCAN+rVV10's value. RPBE, without dispersion, has the same sign as r²SCAN+rVV10.", "zero_point_term_to_add_eV": {"r²SCAN+rVV10": -0.15}}, {"quantity": "reaction energy before anything leaves", "definition": "The energy of the path's end less that of the reactants apart.", "eV": {"r²SCAN+rVV10": 0.48, "HSE06-D3(BJ)": 0.52, "rev-vdW-DF2": 0.46, "RPBE": 0.54}, "agreement": "The slab's 3 methods with dispersion agree on the sign, and span 0.06 eV, or 12% of r²SCAN+rVV10's value. RPBE, without dispersion, has the same sign as r²SCAN+rVV10.", "zero_point_term_to_add_eV": {"r²SCAN+rVV10": -0.08}}, {"quantity": "desorption energy of what leaves", "definition": "The energy of the products apart less that of the path's end. It includes the surface's relaxation afterwards, and no barrier to it was searched for.", "eV": {"r²SCAN+rVV10": 0.21, "HSE06-D3(BJ)": 0.17, "rev-vdW-DF2": 0.21, "RPBE": -0.03}, "agreement": "The slab's 3 methods with dispersion agree on the sign, and span 0.04 eV, or 19% of r²SCAN+rVV10's value.", "zero_point_term_to_add_eV": {"r²SCAN+rVV10": -0.06}}], "rate_constants": {"about": "log₁₀ of rates in s⁻¹ over one saddle at one site, by harmonic transition-state theory. Each takes its method's energies, and r²SCAN+rVV10's quantum vibrations of the atoms that the zero-point terms cover, with those under 50 cm⁻¹ raised to that. The spread is that of the methods with dispersion. It isn't the whole error, since tunnelling, other paths, anharmonic motion and the other atoms' entropy are left out. None is given where a barrier is too low for the theory, or from a molecule that the method binds by under 3kT. They haven't been checked against measurements, and aren't rates of growth or etching.", "tables": [{"of": "From the gas over the saddle. It's for a free site and an ideal gas at 1 Torr, and holds while adsorbed molecules mostly desorb again. None is given where they would mostly fill the site. The products lie above this saddle, so the whole step can be far slower.", "rates": [{"celsius": 100, "log10_per_second": {"r²SCAN+rVV10": -1.1, "HSE06-D3(BJ)": -2.4, "rev-vdW-DF2": 0.3, "RPBE": -2.2}, "spread_in_decades": 2.7}, {"celsius": 200, "log10_per_second": {"r²SCAN+rVV10": 0.2, "HSE06-D3(BJ)": -0.9, "rev-vdW-DF2": 1.2, "RPBE": -0.7}, "spread_in_decades": 2.1}, {"celsius": 300, "log10_per_second": {"r²SCAN+rVV10": 1.0, "HSE06-D3(BJ)": 0.1, "rev-vdW-DF2": 1.9, "RPBE": 0.3}, "spread_in_decades": 1.8}, {"celsius": 400, "log10_per_second": {"r²SCAN+rVV10": 1.6, "HSE06-D3(BJ)": 0.8, "rev-vdW-DF2": 2.3, "RPBE": 1.0}, "spread_in_decades": 1.5}]}, {"of": "From the path's start over the saddle. The molecule can desorb instead, so this doesn't rank gases by how readily they react. The products lie above this saddle, so the whole step can be far slower.", "rates": [{"celsius": 100, "log10_per_second": {"r²SCAN+rVV10": 4.4, "HSE06-D3(BJ)": 4.0, "rev-vdW-DF2": 5.1, "RPBE": null}, "spread_in_decades": 1.1}, {"celsius": 200, "log10_per_second": {"r²SCAN+rVV10": 6.2, "HSE06-D3(BJ)": null, "rev-vdW-DF2": 6.7, "RPBE": null}}, {"celsius": 300, "log10_per_second": {"r²SCAN+rVV10": 7.3, "HSE06-D3(BJ)": null, "rev-vdW-DF2": 7.7, "RPBE": null}}, {"celsius": 400, "log10_per_second": {"r²SCAN+rVV10": null, "HSE06-D3(BJ)": null, "rev-vdW-DF2": 8.5, "RPBE": null}}]}, {"of": "Backwards from the path's end over the saddle. The molecule can desorb instead, so this doesn't rank gases by how readily they react.", "rates": [{"celsius": 100, "log10_per_second": {"r²SCAN+rVV10": null, "HSE06-D3(BJ)": 11.5, "rev-vdW-DF2": null, "RPBE": null}}]}]}, "notes": ["A separate search over sites and conformers found no product of this equation alone that lies more than 0.05 eV below this path's.", "HSE06-D3(BJ)'s exact exchange is on VASP's coarser grid (PRECFOCK = Fast). "], "states": {"about": "All of these are r²SCAN+rVV10's, unless a key names another method. An atom's number is its place in the cell, and a bonded neighbour is any atom within about 1.3 times the sum of the covalent radii, which at a saddle can be a mere contact. Energies count from the surface before the step, with any arriving gas far away. An imaginary wavenumber is from DFT's curvature along a direction that the optimiser's model gave, so its size is roughly a lower limit. Stiff vibrations are the harmonic ones above 1300 cm⁻¹, of the atoms around the reacting bonds alone. An atom's moment is that within its Voronoi cell. A slab's gap and edges are those of the whole thin slab at its k-points, surface states and underside included, so they aren't the material's own. Where a molecule has no bound empty level, its LUMO is a state of its box. The dipole is the whole cell's, and is positive where its positive end is on top. Bader's charges are from VASP's smooth valence density, in basins that critic2 found, and in tests lay up to 0.23 e from those of our DFT code (about 6% of Si's, and 10% of H's). ", "in_order": [{"state": "the surface before the step", "is": "a minimum", "lengths_Å": {"C145–H148": 1.1}, "stiff_vibrations_per_cm": [1452, 1464, 2978, 3038, 3063], "bonded_neighbours_Å": {"C145": "H146 1.10, H147 1.10, H148 1.10, Al144 1.99", "H148": "C145 1.10"}, "bader_charges_e": {"C145": -0.59, "H148": -0.05}, "gap_eV": {"r²SCAN+rVV10": 4.17, "HSE06-D3(BJ)": 4.92}, "band_edges_from_the_vacuum_eV": {"r²SCAN+rVV10": {"highest_filled": -5.24, "lowest_empty": -1.06}, "HSE06-D3(BJ)": {"highest_filled": -5.89, "lowest_empty": -0.97}}, "dipole_e_Å": 0.02}, {"state": "the arriving gas", "is": "an atom of N", "bonded_neighbours_Å": {"N160": "none"}, "bader_charges_e": {"N160": 0.0}, "moments_muB": {"molecule": 3.0, "N160": 3.0}}, {"state": "the path's start", "is": "a minimum", "energy_eV": -0.19, "lengths_Å": {"N160–H148": 4.95, "C145–H148": 1.1}, "stiff_vibrations_per_cm": [1452, 1464, 2982, 3039, 3062], "bonded_neighbours_Å": {"C145": "H146 1.10, H147 1.10, H148 1.10, Al144 1.98", "H148": "C145 1.10", "N160": "none"}, "bader_charges_e": {"C145": -0.68, "H148": -0.04, "N160": -0.08}, "moments_muB": {"cell": 3.0, "N160": 2.81}, "gap_eV": {"r²SCAN+rVV10": 2.39, "HSE06-D3(BJ)": 3.45}, "dipole_e_Å": -0.02}, {"state": "the saddle", "is": "a saddle", "energy_eV": 0.57, "lengths_Å": {"N160–H148": 1.19, "C145–H148": 1.47}, "angles_deg": {"C145–H148–N160": 173}, "imaginary_wavenumber_per_cm": 1029, "stiff_vibrations_per_cm": [1372, 3016, 3089], "bonded_neighbours_Å": {"C145": "H146 1.10, H147 1.10, Al144 1.98", "H148": "N160 1.19", "N160": "H148 1.19"}, "bader_charges_e": {"C145": -0.81, "H148": 0.29, "N160": -0.32}, "moments_muB": {"cell": 3.0, "N160": 2.15, "C145": 0.46, "H148": 0.15}, "gap_eV": {"r²SCAN+rVV10": 2.29, "HSE06-D3(BJ)": 3.36}, "dipole_e_Å": -0.16}, {"state": "the path's end", "is": "a minimum", "energy_eV": 0.48, "lengths_Å": {"N160–H148": 1.05, "C145–H148": 2.11}, "stiff_vibrations_per_cm": [1381, 2971, 3027, 3107], "bonded_neighbours_Å": {"C145": "H146 1.09, H147 1.10, Al144 1.97", "H148": "N160 1.05", "N160": "H148 1.05"}, "bader_charges_e": {"C145": -0.77, "H148": 0.37, "N160": -0.4}, "moments_muB": {"cell": 3.0, "N160": 1.86, "C145": 0.65, "H148": 0.18}, "gap_eV": {"r²SCAN+rVV10": 2.17, "HSE06-D3(BJ)": 3.31}, "dipole_e_Å": -0.17}, {"state": "the surface after the step", "is": "a minimum", "stiff_vibrations_per_cm": [1387, 3040, 3119], "bonded_neighbours_Å": {"C145": "H146 1.09, H147 1.10, Al144 1.96"}, "bader_charges_e": {"C145": -0.78}, "moments_muB": {"cell": 1.0, "C145": 0.69}, "gap_eV": {"r²SCAN+rVV10": 2.7, "HSE06-D3(BJ)": 3.6}, "band_edges_from_the_vacuum_eV": {"r²SCAN+rVV10": {"highest_filled": -5.21, "lowest_empty": -2.51}, "HSE06-D3(BJ)": {"highest_filled": -5.8, "lowest_empty": -2.2}}, "dipole_e_Å": 0.03}, {"state": "the leaving gas", "is": "a molecule of NH", "lengths_Å": {"N160–H148": 1.04}, "stiff_vibrations_per_cm": [3250], "bonded_neighbours_Å": {"H148": "N160 1.04", "N160": "H148 1.04"}, "bader_charges_e": {"H148": 0.37, "N160": -0.37}, "moments_muB": {"molecule": 2.0, "N160": 1.85, "H148": 0.15}, "homo_lumo_gap_eV": {"r²SCAN+rVV10": 5.1, "HSE06-D3(BJ)": 6.36}}]}, "structures": {"about": "Positions in Å of the reacting groups and the atoms that hold them, with the vacuum along +z. The slab is periodic in its plane, so two bonded atoms may be printed a cell apart. The minima and saddles are r²SCAN+rVV10's.", "the path's start": "Al144 4.20 2.18 19.41; C145 3.17 1.04 20.66; H146 2.60 0.20 20.23; H147 2.47 1.64 21.25; H148 3.84 0.58 21.40; N160 8.11 -1.85 20.79", "the saddle": "Al144 4.21 2.19 19.39; C145 3.09 1.06 20.56; H146 2.66 0.09 20.28; H147 2.45 1.54 21.32; H148 4.04 0.49 21.53; N160 4.69 -0.08 22.35", "the path's end": "Al144 4.19 2.19 19.38; C145 3.02 1.05 20.49; H146 2.73 0.01 20.31; H147 2.48 1.45 21.35; H148 4.33 0.26 21.94; N160 4.99 -0.24 22.59"}, "run_times": ["search for the lowest product with the learned potential PET-MAD and D3(BJ), 2 runs (160 to 164 atoms): 637 to 751 s each on 16 vCPUs (AMD EPYC, Intel Xeon).", "first guesses at the step's saddles with the learned potential PET-MAD and D3(BJ) (164 atoms): 945 s on 16 vCPUs (AMD EPYC).", "relaxations with a learned potential, and not DFT (159 atoms): 64 s on one shared H100.", "checks of the proposed structures with the learned potential PET-MAD and D3(BJ) (164 atoms): 55 s on 8 vCPUs (AMD EPYC).", "r²SCAN+rVV10 relaxation in VASP, with the learned potential PET-MAD choosing the steps, 11 runs (144 to 159 atoms): 250 to 1,329 s each on 32 vCPUs (AMD EPYC, Intel Xeon).", "r²SCAN+rVV10 single point in VASP, after a rough start in RPBE, 14 runs (144 to 160 atoms): 190 to 673 s each on 32 vCPUs (AMD EPYC, Intel Xeon).", "r²SCAN+rVV10 relaxation of a molecule in VASP, with the learned potential PET-MAD choosing the steps, 3 runs (1 to 20 atoms): 132 to 2,907 s each on 8 vCPUs (AMD EPYC, Intel Xeon).", "r²SCAN+rVV10 single point of a molecule in VASP, after a rough start in RPBE, 3 runs (1 to 20 atoms): 180 to 305 s each on 8 vCPUs (AMD EPYC, Intel Xeon).", "r²SCAN+rVV10 search for saddles and their ends in VASP, with the learned potential PET-MAD choosing the steps (160 atoms): 9,298 s on 32 vCPUs (AMD EPYC).", "rev-vdW-DF2 single point of a molecule in VASP, after a rough start in RPBE, 2 runs (1 to 2 atoms): 201 to 309 s each on 8 vCPUs (AMD EPYC, Intel Xeon).", "RPBE single point of a molecule in VASP, after a rough start in RPBE, 2 runs (1 to 2 atoms): 110 to 139 s each on 8 vCPUs (AMD EPYC, Intel Xeon).", "HSE06-D3(BJ) single point of a molecule in VASP, after a rough start in RPBE, 2 runs (1 to 2 atoms): 145 to 212 s each on 8 vCPUs (Intel Xeon).", "rev-vdW-DF2 single point in VASP, after a rough start in RPBE, 5 runs (158 to 160 atoms): 238 to 385 s each on 16 vCPUs (AMD EPYC, Intel Xeon).", "RPBE single point in VASP, after a rough start in RPBE, 5 runs (158 to 160 atoms): 243 to 343 s each on 16 vCPUs (AMD EPYC, Intel Xeon).", "HSE06-D3(BJ) single point in VASP, after a rough start in RPBE, 5 runs (158 to 160 atoms): 335 to 1,165 s each on 32 vCPUs (AMD EPYC, Intel Xeon).", "r²SCAN+rVV10 force constants by finite differences in VASP, 5 runs (158 to 160 atoms): 2,450 to 3,756 s each on 32 vCPUs (AMD EPYC, Intel Xeon).", "r²SCAN+rVV10 force constants by finite differences in VASP, 2 runs (1 to 2 atoms): 723 to 1,205 s each on 8 vCPUs (Intel Xeon)."]}